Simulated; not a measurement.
{"formula": "KMgAuTe2", "space_group": "Cmme", "property": "effective masses", "method": {"name": "r²SCAN+rVV10 without spin–orbit coupling or phonons, as the bare bands' conductivity masses, averaged over each edge's carriers at 300 K", "program": "The DFT code and BoltzTraP2 26.3.1", "known_error": "In our tests against HSE06 with spin–orbit coupling, r²SCAN's mean masses were 8% off for the electrons of 12 semiconductors and 13% off for the holes of nine, which were mostly too light."}, "notes": ["A carrier's mass is the harmonic mean over directions.", "The distance to the next band is the least at one k-point, among the states within 0.1 eV of the edge.", "Spin–orbit coupling on its heavy atoms can change the masses markedly.", "Coordinates of k are in the reciprocal axes of the conventional cell.", "The remaining notes are on the crystal's structure and ground state.", "The gap in r²SCAN+rVV10 is typically 20 to 30% too narrow, by our tests.", "With spin–orbit coupling a gap in r²SCAN+rVV10 is usually too narrow, so it needn't be nearer the real one than the gap without."], "caution": "Some of these results are doubtful; see the notes after them.", "structure": {"cell": {"a": 6.665, "b": 15.199, "c": 6.339}, "sites": [["K", "4g", 0, 0.25, 0.2796], ["Mg", "4a", 0.25, 0, 0], ["Au", "4d", 0, 0, 0.5], ["Te", "8m", 0, 0.1212, 0.7858]], "relaxed_in": "r²SCAN+rVV10", "starting_structure": "a calculated one from the Alexandria database"}, "values": {"electron_mass_mₑ": 0.5, "electron_masses_by_direction_mₑ": {"along b": 0.39, "along a": 0.55, "along c": 0.61}, "electron_density_of_states_mass_mₑ": 0.71, "effective_density_of_conduction_states_at_300_K_per_cm3": 1.5e+19, "conduction_bottom_at": "near k = (0, 0, 0.08)", "distance_to_the_next_conduction_band_eV": 0.21, "hole_mass_mₑ": 1.2, "hole_masses_by_direction_mₑ": {"along c": 0.86, "along b": 1.3, "along a": 1.8}, "hole_density_of_states_mass_mₑ": 2.1, "effective_density_of_valence_states_at_300_K_per_cm3": 7.5e+19, "valence_top_at": "Γ", "distance_to_the_next_valence_band_eV": 0.0}, "ground_state": {"method": "r²SCAN+rVV10", "program": "dft", "energy_above_hull_meV_per_atom": 37, "magnetic_order": "none"}, "notes_on_the_results": {"notes": ["With spin–orbit coupling the valence top is at a point near k = (0.17, 1, 0.5), so the holes' masses may differ from these."]}, "run_times": {"this_property": ["r²SCAN+rVV10 single point with band energies, 2 runs (10 atoms, 36 k-points): 14 s (bands at 1 k-point) and 29 s (bands at 36 k-points) on 4 vCPUs (Intel Xeon).", "r²SCAN+rVV10 single point with band energies, 5 runs (10 atoms, 36 k-points): from 14 s (bands at 218 k-points) to 29 s (bands at 320 k-points) on 16 vCPUs (Intel Xeon), summing to 1.8 min.", "BoltzTraP2, band interpolation and Boltzmann transport (10 atoms, 6 bands, 723 irreducible k-points): 18 s on 4 vCPUs (AMD EPYC).", "Together these used 33 vCPU-minutes."]}}